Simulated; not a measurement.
{"formula": "CuSnP2", "space_group": "I-42d", "property": "relaxed structure and formation energy", "method": {"name": "r²SCAN", "program": "dft", "known_error": "On compounds other than oxides and halides in our tests, it missed measured formation enthalpies by 0.06 eV per atom and volumes by 1.6% on average. Its competing phases and elements may have used any of our builds. Put on one zero, their energies agreed within 0.13 meV per atom in nine of ten, but about one magnetic run in fifty ended in another state."}, "notes": ["A learned potential took the relaxation's first steps, and DFT finished it. No distortion of lower symmetry was looked for, except any that an order of spins or orbitals brings, so the crystal may be unstable against one.", "The values with spin–orbit coupling rest on a further run, with no atom moved. All the others leave it out.", "The hull is built from a list of measured and predicted phases of these elements, in the same method. Most of those were relaxed by a learned potential and then loosely by DFT, which in a few left the potential's cell as it was.", "In our tests the cohesive energies of 22 transition metals missed by 0.4 eV per atom on average, and a compound carries its elements' errors in proportion.", "The states at the Fermi level are averaged over about 0.1 eV.", "The formation energy is relative to fcc Cu, grey Sn and black P (measured enthalpies usually start from red P or else from white P, which lies higher).", "Our list of phases has no other structure of this formula, so none was compared.", "r²SCAN puts grey tin, the reference for Sn, about 0.1 eV per atom too far below white tin, the metal (against the real difference in Mehl et al., arXiv:2010.07168). So a metal's formation energy can be about 0.1 eV too high for each Sn atom, as our fit to measured intermetallics also finds, with a wide scatter. That changes its energy above the hull only where elemental Sn is a competing phase."], "structure": {"cell": {"a": 5.498, "c": 11.142}, "sites": [["Cu", "4a", 0, 0, 0], ["Sn", "4b", 0, 0, 0.5], ["P", "8d", 0.2068, 0.25, 0.125]], "relaxed_in": "r²SCAN", "before_relaxation": {"source": "a calculated one from the Alexandria database", "space_group": "I-42d", "cell": {"a": 5.559, "c": 11.2}, "sites": [["Cu", "4a", 0, 0, 0], ["Sn", "4b", 0, 0, 0.5], ["P", "8d", 0.2067, 0.25, 0.125]]}}, "values": {"formation_energy_eV_per_atom": -0.053, "energy_above_hull_meV_per_atom": 85, "cohesive_energy_eV_per_atom": 3.53, "band_gap_eV": 0.0, "states_at_fermi_level_per_eV_per_atom": 0.55, "unenhanced_sommerfeld_coefficient_mJ_per_K2_per_mol_of_atoms": 1.29, "density_g_per_cm3": 4.82, "volume_Å3_per_atom": 21.05, "magnetic_order": "none", "formation_energy_with_spin_orbit_eV_per_atom": -0.051, "band_gap_with_spin_orbit_eV": 0.0, "states_at_fermi_level_with_spin_orbit_per_eV_per_atom": 0.54, "dimensions_of_bonding": 3, "is_polar": false, "nearest_neighbours_Å": {"Cu–P": 2.26, "Sn–P": 2.54}, "neighbours": {"Cu": "4 P at 2.26 Å [CuP₄ tetrahedron, angles 104 to 112°]", "Sn": "4 P at 2.54 Å [SnP₄ tetrahedron]", "P": "2 Cu at 2.26 Å (120° apart) and 2 Sn at 2.54 Å"}, "shortest_distances_of_other_pairs_Å": {"Cu–Sn": 3.89, "Cu–Cu": 3.91, "Sn–Sn": 3.91}, "lowest_mixture_of_other_formulas": [{"formula": "Cu4SnP10", "space_group": "R3m", "share_of_atoms": 0.703, "formation_energy_eV_per_atom": -0.179, "structure_is_from": "the Materials Project"}, {"formula": "Sn", "share_of_atoms": 0.203}, {"formula": "Cu2P", "space_group": "Fm-3m", "share_of_atoms": 0.094, "formation_energy_eV_per_atom": -0.123, "structure_is_from": "Alexandria"}], "energy_above_that_mixture_meV_per_atom": 85}, "notes_on_the_results": {"notes": ["Through its 4 P, Cu shares corners with 4 Cu (Cu–P–Cu 120°) and 8 Sn. Through its 4 P, Sn shares corners with 8 Cu and 4 Sn (Sn–P–Sn 101°).", "No lower state came from starting with parallel or opposed spins."]}, "run_times": {"relaxation_and_ground_state": ["The learned potential PET-MAD, first guess at the structure, which DFT may not use (8 atoms): 14 s on 4 vCPUs (AMD EPYC).", "r²SCAN single point, 7 runs (8 atoms): from 4 s (200 k-points, light settings) to 14 s (600 k-points) on 4 vCPUs (AMD EPYC), summing to 68 s.", "r²SCAN single point, 4 runs (16 atoms, spin-polarised, light settings): from 11 s (100 k-points) to 15 s (128 k-points) on 16 vCPUs (AMD EPYC), summing to 53 s.", "r²SCAN relaxation (8 atoms, 245 k-points, 4 steps): 15 s on 4 vCPUs (AMD EPYC).", "r²SCAN relaxation (8 atoms, 600 k-points, 5 steps): 14 s on 16 vCPUs (AMD EPYC).", "r²SCAN single point with band energies (8 atoms, 245 k-points, bands at 114 k-points): 22 s on 4 vCPUs (Intel Xeon).", "r²SCAN single point with density of states (8 atoms, 147 k-points, 1,176-point k-mesh for the density of states): 14 s on 4 vCPUs (AMD EPYC).", "r²SCAN+SOC single point with density of states (8 atoms, 147 k-points, 1,176-point k-mesh for the density of states): 22 s on 16 vCPUs (AMD EPYC).", "Together these used 33 vCPU-minutes."]}}